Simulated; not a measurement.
{"film": "Mo3Si", "face": "Mo₃Si(110)", "precursor": "MoI4", "co_reactants": ["SiH4", "H2"], "about": "A calculated cycle of thermal atomic layer deposition (ALD), in growth on one face of the film itself, so it says nothing of nucleation on another material. Its values are calculated, and use a measurement only where they say so. The precursor and the process may never have been tried, and volatility wasn't calculated. * marks an adsorbed species, (g) a gas and (s) a solid. Formulas show which atoms are joined, and no multiple bonds.", "caveat": "In rev-vdW-DF2's tests of this slab with Cl, CO and an adatom, a finer k-mesh than the energies' moved an energy of adsorption by up to 0.008 eV (0.5%), a wider cell (where the site was the same) by 0.005 eV (0.3%), and more held layers by 0.05 eV (3.1%), where the percentages are of those energies' mean size.", "series": ["Thermal ALD on Mo₃Si(110) with SiH4 and then H2, in which the metal's precursor changes", "Thermal ALD on Mo₃Si(110) from MoI4, in which the co-reactant changes", "Thermal ALD from MoI4 and SiH4 and then H2, in which the film or its face changes"], "conditions": "MoI4 at 10 Pa for 2 s, then SiH4 at 100 Pa for 10 s, then H2 at 100 Pa for 10 s, each followed by 5 s in vacuum.", "method": {"slab": "The slab was cut from the crystal at rev-vdW-DF2's lattice (a = 4.891 Å), and is 6.7 Å thick, with its lowest 44% of atoms held and Si outermost. In rev-vdW-DF2 it had the lowest surface energy of 15 endings of 5 low-index faces that aren't polar, each in its smallest cell, at chemical potentials midway between those of the film's equilibria with its two neighbouring solids.", "dft": "Plane-wave PAW DFT in our DFT code. Each adsorbed fragment and each step was calculated alone on a slab about 11 to 14 Å wide. Learned potentials proposed poses and paths, and rev-vdW-DF2 gave the structures and the adsorbates' harmonic vibrations. r²SCAN+rVV10, optB88-vdW and RPBE are single points on those. optB88-vdW is close kin to rev-vdW-DF2, so their agreement shows little. RPBE has no dispersion, and can leave a molecule unbound on those structures, which acts as a false barrier to its landing, so its kinetics means little for bulky precursors.", "network": "The steps were listed by rule: the loss of each ligand, the scissions of small fragments, chosen transfers of H and of ligands, and the ways to volatile products. A step outside that list may be faster. A metal complex or silane that any of our cycles doses is taken only in the pose in which it lands, even where a step makes it on the face. Some have a form that is lower by 0.2 to about 2 eV, so such a step can be far too slow.", "rates": "Harmonic transition-state theory, on the adsorbates' own modes less a saddle's lowest, with those under 50 cm⁻¹ raised to that, and ideal gases with their full entropy. There's no tunnelling, and equivalent paths count once. Diffusion and a molecule's landing in its adsorbed state are assumed to have no barrier. An atom joins or leaves a solid, with no barrier, as a bare adatom. On a flat face a lone one usually lies well above the solid, so the last ligand may leave more easily at a real step or island. A metal atom can also do so with one of the face's O, as at a kink, and in a further run with one halogen. Either can give etching, which may or may not be real. Where DFT's layers of a compound film's own elements, or of Al or Zn, gather into islands, atoms also pass straight between those and the solids, which can speed etching as well as growth, though a step's values are a lone adatom's. Other atoms first have to leave theirs.", "simulation": "Our own mean-field rate equations, with 15 sites a nm² and nothing fitted to measurements, ran from the clean face for up to 100 cycles. Residues can go on building up for thousands, so even a growth that isn't marked as still changing may later fall, or stop. By-products never return, one with a metal, Si or B but no C or H leaves no faster than its vapour pressure in that functional allows (where it isn't also a reactant, and the calculated solids and 100 Pa of O2 can make it up; RPBE's is often many powers of ten above the others', and can give false etching), and the face keeps its structure. In a cycle, residues stay on top and block the face, and a solid that their chemical potentials favour is only noted. The precursor was also run by itself, on the steps that all its cycles on this face share, and once more with its metal's carbides, nitrides, oxides and phosphides free to grow and one atomic layer of the film within reach. Any carbon of its own can also become graphite, with no barrier, in a third such run, and in no other. In those three its own O, and its N except on a nitride, are crowded as its other fragments are. No other solid has a surface of its own, so the model can miss the growth of an oxide that ends a real window. The cycles ended sooner only where they repeated exactly, or were very slow to integrate. Any others are marked as still changing if their deposit varied by over 5% plus 0.005 atoms a nm² in the last 30, unless they swing. A swing's mean can depend on the time steps. The metal and each calculated compound of the film's two elements can grow, with no barrier to nucleation or to mixing, though a bare metal atom reaches a compound only through its pure solid, and one atomic layer of the earlier film can react in each cycle, or in the whole of a reactant's run by itself. Many windows rest on that depth. Si or B that nothing takes up stays adsorbed, so its dose limits itself by assumption. Bare foreign adatoms that are under 1e-20 a site name no solid, unless the face also holds islands of them, or bare carbon chains.", "crowding": "A fragment's binding weakens as in DFT's layers of it, or of one with the same two or more atoms other than H, and steeply beyond the densest, which a small cell can make too sharp for a large ligand. Any other, and NH3, is raised by the layer's spreading pressure times its van der Waals footprint, and if it's volatile by at most its binding. Any attraction in DFT's layers is left out, unless single atoms gather into islands. A gas with a calculated vapour pressure counts as volatile above 1e-4 Pa, a sharp switch that can itself start or stop the growth. Only this cycle's own layers lend their curves, so another cycle on this face may crowd the same fragment differently. A molecule that may lie on top of the layer takes almost no room, so one that evaporates slowly can pile up past a layer. A metal complex's saddle is raised as its reactants are, and any other by the mean of its two sides. There are no hydrogen bonds between unlike species, so NH3 and H2O are hindered too much. In 5678 of our rev-vdW-DF2 calculations of a fragment or a saddle in a layer of another, made after this rule was chosen, the mean rise was 0.52 eV, and 0.80 eV by this rule, whose mean error was 0.50 eV (77% of the rises' mean size). 40% of those layers were of O, CO, Cl or F, and 75% on pure metals. A full layer can jam, since a step's products need their whole size in it, which can give a false lack of growth. Growth can be very sensitive to those sizes: making one residue 7% smaller cut one cycle's a hundredfold, and giving fragments that differ only in H their own sizes, in place of one, moved some onsets by over 200 K, in several functionals alike. The model also assumes that H crowds only H, that bare metal atoms crowd only each other, that a co-reactant's own O, N, halogen, Si, B, Al or Zn species crowd only each other (but for O beside a halide or oxide precursor), and that all the rest crowd each other. In DFT's layers those groups do crowd each other. The assumption stands in for a real layer's defects and for reactions on top of it, so the groups' amounts can add up to more than a real face holds. One further run has a single group."}, "checks_against_measurements": ["This model missed our pass mark against published processes (70% of each outcome right, and temperatures within 50 K, better than guessing their median and 75% in order). So did an earlier version, whose cases guided its changes. It ran at its own doses, on flat faces, and is fitted to no case, but wasn't built blind to any. Growth counted, self-limited or not, at any temperature that the paper tried, unless one foreign solid stayed favoured. The figures are rev-vdW-DF2's. Its new cases are too few for a pass. Of 6 processes that grew the metal, it grew it in 3, but all of those are just old cases with one more dose. In 6 that grew an oxide or a nitride, it grew no metal, but nothing else either. For 7 precursors, its temperatures of decomposition were a mean 219 K from the published ones (42% of the absolute temperature; +162 K with its sign), or 120 K (23%; +40 K) if their carbon can become graphite, against 85 K for guessing their median. Many of the published ones are only upper bounds, and one is disputed. On the old cases, which are no test of the changes, it grew the metal in 19 of the 24 that did (RPBE in 4, and rev-vdW-DF2 in 2 if every adsorbate crowds every other), and wrongly in 3 of the 11 that didn't. It was off by 78 K (16%; +58 K) in 18 lowest reported temperatures of growth, against 47 K for guessing, and by 267 K (50%; +255 K) in 8 of decomposition, or 126 K (24%; +37 K) with graphite, against 86 K. Temperatures outside 50 to 650 °C count as those ends, and without graphite 9 of the 15 precursors didn't decompose below 650 °C. Most of the processes that grew the metal burn the ligands of Ru, Rh or Ir, and none confirms the model's growth from a chloride, or of a silicide or an aluminide.", "Against the tabulated enthalpies of 26 whole reactions of 12 precursors (halides, carbonyls and RuO₄), for each molecule of precursor, the mean absolute error was 1.57 eV (47% of the mean size) in rev-vdW-DF2, 1.59 (47%) in r²SCAN+rVV10, 1.94 (57%) in optB88-vdW and 1.76 (52%) in RPBE. Every one was too far uphill in every method, so the methods' spread doesn't show this error. VASP repeated three of them in all but RPBE, and was a further 0.05 to 0.36 eV uphill (2% to 13% of the error). In rev-vdW-DF2, 93 differences between them of over 0.3 eV (5.1 on average) were 15% off, and 95% had the right sign. So rev-vdW-DF2 missed our pass mark (0.5 eV and 15%). For 3 that burn two precursors' ligands, the mean absolute error was 5.53 eV (8.9% of the mean size) in rev-vdW-DF2, 4.46 (7.1%) in r²SCAN+rVV10, 5.67 (9.1%) in optB88-vdW and 4.88 (7.8%) in RPBE. So rev-vdW-DF2 missed our pass mark (the same).", "Against 15 barriers of small molecules on Ru, Rh, Ir and NiAl, derived from measurements (three are those of functionals that match molecular beams, one of them RPBE), the mean absolute error was 0.41 eV (46% of the mean size) in rev-vdW-DF2, 0.50 (55%) in r²SCAN+rVV10, 0.35 (39%) in optB88-vdW and 0.16 (18%) in RPBE. On average rev-vdW-DF2 put the 7 from the gas 0.56 eV (77%) too low, the 5 splittings on the surface 0.29 eV (31%) too low and the 3 recombinations 0.28 eV (22%) too high. In rev-vdW-DF2, 29 differences between them of over 0.2 eV (0.87 on average) were 58% off, and 86% had the right sign. So rev-vdW-DF2 missed our pass mark (0.2 eV and 25%, with differences under 50% off and 85% right in sign). RPBE met it. Trends between faces are barely tested. No measured case had a halogen, a precursor or a large ligand, or was on Mo or a silicide.", "Against 9 binding energies of H, O and small molecules on Ru, Rh and Ir, derived from measurements, the mean absolute error was 0.33 eV (29% of the mean size) in rev-vdW-DF2, 0.49 (43%) in r²SCAN+rVV10, 0.33 (29%) in optB88-vdW and 0.29 (25%) in RPBE. In rev-vdW-DF2, all of them were too strong. RPBE's error is mostly that of NH₃ and two alkanes, which it binds too weakly or not at all. In rev-vdW-DF2, 7 differences between them of over 0.2 eV (0.61 on average) were 25% off, and 100% had the right sign. So rev-vdW-DF2 missed our pass mark (0.2 eV and 25%, with differences under 50% off and 85% right in sign). Trends between faces are barely tested. No measured case had a halogen, a precursor or a large ligand, or was on Mo or a compound."], "this_network": {"fragments": 25, "steps": {"with a saddle": 26, "with no saddle on their lowest proposed path": 2, "with an estimated top": 6, "dropped, since a fragment of theirs falls apart by itself": 1}, "layers": 6}, "how_steps_are_given": "Each functional's list is the reaction energy and the barrier (electronic, in eV), and log10 of the rate constant per second at 200, 300 and 400 °C. All are for the bare face, and count from reactants that lie apart, so crowding changes them. A rate is the constant times each reactant's coverage, and a landing's is for one site at its dose's pressure. The bonds and the prefactor are rev-vdW-DF2's, and the prefactor goes with the electronic barrier at 300 °C. The lists of fastest steps rank only scissions, chosen transfers and desorption, and not additions or most other reverse steps, which may be faster.", "cycle": {"simulation": "rev-vdW-DF2's at 125 °C", "outcome": "self-limited growth, off the film's composition", "its last cycle's balance for each Mo atom, to two figures, without traces but with side reactions, which an endless supply of gas can make huge": "MoI4(g) + 3.3 SiH4(g) → MoSi2(s) + 0.73 SiI4(g) + 0.54 SiI2(g) + 6.5 H2(g)", "doubt": "For its gases to leave at 125 °C, the model's crowding has to weaken their binding: SiI4's by at least 1.0 eV and SiI2's by at least 1.5 eV. On a real face they may stay, or react in another way.", "route": "One closed route along that cycle's net flows, for one unit of MoSi2. Others run beside it, so its net reaction needn't be the balance. This route uses up MoSi2 in the dose of MoI4, unlike the simulated dose as a whole, which gains it. On balance this route takes up no H2.", "net": {"reaction": "MoI4(g) + 3 SiH4(g) → MoSi2(s) + SiI4(g) + 6 H2(g)", "electronic energy, and free energy at 200, 300 and 400 °C with each gas at 1 bar, in eV": {"rev-vdW-DF2": [-3.53, -4.9, -5.15, -5.41], "r²SCAN+rVV10": [-3.24, -4.61, -4.86, -5.12], "optB88-vdW": [-2.84, -4.21, -4.46, -4.72], "RPBE": [-2.59, -3.95, -4.2, -4.47]}, "agreement": "The functionals agree on the sign at 300 °C, where they differ by up to 0.95 eV, or 20% of its mean size.", "by_other_methods": {"about": "Enthalpy at 298 K, partly from measurement. The gases and the solid's free atoms are in each method, in Gaussians, with rev-vdW-DF2's vibrations. The atoms condense by their elements' measured enthalpies of sublimation (CRC Handbook, 2000), and a compound forms from its elements in rev-vdW-DF2. It has no spin–orbit coupling, whose lowering of a heavy atom would put deposition further downhill. No rate or simulation uses it. Against the tabulated enthalpies of 12 reductions of gaseous halides and oxides by H₂, the mean absolute error was 0.46 eV (20% of the mean size) in ωB97M-V, 0.55 (23%) in ωB97M(2) and 0.35 (15%) in CCSD(T). So ωB97M-V missed our pass mark (0.5 eV and 15%). On the 26 reactions by which the slabs' methods were checked, the mean absolute error was 0.72 eV (21% of the mean size) in ωB97M-V, 0.85 (25%) in ωB97M(2) and 0.32 (9.4%) in CCSD(T). On the 3 that burn ligands, the mean absolute error was 1.68 eV (2.7% of the mean size) in ωB97M-V, 1.68 (2.7%) in ωB97M(2) and 0.32 (2.1%) in CCSD(T) (on the 1 that gave a value). No scored case had Rh or Ir.", "enthalpy_at_25_°C_eV": {"CCSD(T)": -4.49, "ωB97M-V": -4.57, "ωB97M(2)": -4.01}}}, "doses": [{"dose": "MoI4", "sum": "8/7 MoSi2(s) + MoI4(g) → 3/7 Mo5Si3(s) + SiI4(g)", "steps": [{"step": "MoI4(g) → MoI4*", "rev-vdW-DF2": [-4.06, 0.0, 3.5, 3.5, 3.4], "r²SCAN+rVV10": [-3.8, 0.0, 3.5, 3.5, 3.4], "optB88-vdW": [-3.94, 0.0, 3.5, 3.5, 3.4], "RPBE": [-2.04, 0.0, 3.5, 3.5, 3.4]}, {"step": "MoI4* → MoI3* + I*, with no saddle by assumption", "note": "Many starts of MoI4* fell apart as they relaxed on the learned potential PET-MAD, so the simulation lets it split and rejoin with no saddle, beside any path that has one. DFT didn't test that.", "reaction_energy_eV": {"rev-vdW-DF2": -0.88, "r²SCAN+rVV10": -0.88, "optB88-vdW": -0.81, "RPBE": -0.79}}, {"step": "MoI3* → MoI2* + I*", "rev-vdW-DF2": [0.12, 0.26, 9.5, 9.9, 10.3], "r²SCAN+rVV10": [0.13, 0.29, 9.2, 9.7, 10.1], "optB88-vdW": [0.12, 0.23, 9.8, 10.2, 10.5], "RPBE": [-0.01, 0.2, 10.1, 10.4, 10.7], "bonds_at_the_saddle": "Mo–I 4.18 Å", "log10_prefactor": 12.2}, {"step": "MoI2* → MoI* + I*", "rev-vdW-DF2": [0.47, 0.5, 7.4, 8.3, 9.0], "r²SCAN+rVV10": [0.5, 0.54, 6.9, 7.9, 8.6], "optB88-vdW": [0.45, 0.47, 7.7, 8.6, 9.2], "RPBE": [0.22, 0.33, 9.2, 9.8, 10.2], "bonds_at_the_saddle": "Mo–I 3.88 Å", "log10_prefactor": 12.7}, {"step": "MoI* → Mo* + I*", "rev-vdW-DF2": [0.73, 0.9, 2.8, 4.5, 5.7], "r²SCAN+rVV10": [0.82, 0.95, 2.3, 4.0, 5.3], "optB88-vdW": [0.76, 0.91, 2.7, 4.4, 5.6], "RPBE": [0.89, 0.99, 1.9, 3.7, 5.0], "bonds_at_the_saddle": "Mo–I 3.90 Å", "log10_prefactor": 12.4}, {"step": "Mo* → Mo(s)", "reaction_energy_eV": {"rev-vdW-DF2": -1.19, "r²SCAN+rVV10": -1.27, "optB88-vdW": -1.19, "RPBE": -1.09}}, {"step": "SiI4* → SiI4(g)", "rev-vdW-DF2": [2.56, 2.56, -9.3, -4.7, -1.6], "r²SCAN+rVV10": [2.46, 2.46, -8.3, -3.9, -0.9], "optB88-vdW": [2.56, 2.56, -9.3, -4.8, -1.6], "RPBE": [0.92, 0.92, 8.1, 9.7, 10.7], "log10_prefactor": 17.7}, {"step": "SiI3* + I* → SiI4*, with no saddle by assumption", "note": "Many starts of SiI4* fell apart as they relaxed on the learned potential PET-MAD, so the simulation lets it split and rejoin with no saddle, beside any path that has one. DFT didn't test that.", "reaction_energy_eV": {"rev-vdW-DF2": 0.56, "r²SCAN+rVV10": 0.56, "optB88-vdW": 0.56, "RPBE": 0.63}}, {"step": "SiI2* + I* → SiI3*", "rev-vdW-DF2": [0.14, 0.3, 9.0, 9.5, 9.9], "r²SCAN+rVV10": [0.03, 0.21, 9.9, 10.3, 10.6], "optB88-vdW": [0.1, 0.27, 9.3, 9.8, 10.2], "RPBE": [-0.05, 0.13, 10.8, 11.0, 11.2], "bonds_at_the_saddle": "Si–I 3.35 Å", "log10_prefactor": 12.2}, {"step": "5/7 MoSi2(s) → 1/7 Mo5Si3(s) + Si*", "times": "3", "reaction_energy_eV": {"rev-vdW-DF2": 0.2, "r²SCAN+rVV10": 0.25, "optB88-vdW": 0.17, "RPBE": 0.26}}, {"step": "1/2 Mo(s) + Si* → 1/2 MoSi2(s)", "times": "2", "reaction_energy_eV": {"rev-vdW-DF2": -0.33, "r²SCAN+rVV10": -0.4, "optB88-vdW": -0.3, "RPBE": -0.4}}, {"step": "Si* + I* → SiI*", "rev-vdW-DF2": [0.41, 0.57, 6.0, 7.1, 7.8], "r²SCAN+rVV10": [0.35, 0.51, 6.6, 7.6, 8.2], "optB88-vdW": [0.34, 0.57, 5.9, 7.0, 7.8], "RPBE": [0.11, 0.4, 7.8, 8.6, 9.1], "bonds_at_the_saddle": "Si–I 2.52 Å", "log10_prefactor": 12.1}, {"step": "SiI* + I* → SiI2*", "note": "Its lowest proposed path only rose, with no saddle, so the barrier is a lower bound for that path.", "rev-vdW-DF2": [-0.02, 0.0, 12.6, 12.6, 12.6], "r²SCAN+rVV10": [0.19, 0.23, 10.1, 10.6, 10.8], "optB88-vdW": [-0.04, 0.0, 12.8, 12.7, 12.7], "RPBE": [0.31, 0.35, 8.9, 9.5, 9.9], "log10_prefactor": 12.6}]}, {"dose": "SiH4", "sum": "3/7 Mo5Si3(s) + 3 SiH4(g) → 15/7 MoSi2(s) + 6 H2(g)", "steps": [{"step": "SiH4(g) → SiH4*", "times": "3", "rev-vdW-DF2": [-1.39, 0.0, 5.2, 5.1, 5.1], "r²SCAN+rVV10": [-1.52, 0.0, 5.2, 5.1, 5.1], "optB88-vdW": [-1.25, 0.0, 5.2, 5.1, 5.1], "RPBE": [-0.84, 0.0, 5.2, 5.1, 5.1]}, {"step": "SiH4* → SiH3* + H*", "times": "3", "rev-vdW-DF2": [0.13, 0.2, 11.7, 12.0, 12.2], "r²SCAN+rVV10": [0.06, 0.23, 11.3, 11.7, 12.0], "optB88-vdW": [0.25, 0.25, 10.9, 11.4, 11.7], "RPBE": [0.23, 0.23, 11.1, 11.5, 11.9], "bonds_at_the_saddle": "Si–H 2.41 Å", "log10_prefactor": 13.8}, {"step": "SiH3* → SiH2* + H*", "times": "3", "rev-vdW-DF2": [0.09, 0.1, 11.9, 12.1, 12.3], "r²SCAN+rVV10": [0.13, 0.13, 11.4, 11.7, 12.0], "optB88-vdW": [0.1, 0.1, 11.8, 12.0, 12.2], "RPBE": [0.14, 0.14, 11.3, 11.6, 11.9], "bonds_at_the_saddle": "Si–H 2.32 Å", "log10_prefactor": 13.0}, {"step": "SiH2* → SiH* + H*", "times": "3", "rev-vdW-DF2": [0.23, 0.23, 10.7, 11.2, 11.5], "r²SCAN+rVV10": [0.19, 0.19, 11.1, 11.5, 11.8], "optB88-vdW": [0.29, 0.29, 10.1, 10.6, 11.1], "RPBE": [0.28, 0.28, 10.1, 10.7, 11.1], "bonds_at_the_saddle": "Si–H 2.43 Å", "log10_prefactor": 13.2}, {"step": "SiH* → Si* + H*", "times": "3", "rev-vdW-DF2": [0.02, 0.29, 10.3, 10.8, 11.1], "r²SCAN+rVV10": [0.04, 0.39, 9.2, 9.9, 10.3], "optB88-vdW": [0.14, 0.35, 9.6, 10.2, 10.6], "RPBE": [0.16, 0.37, 9.5, 10.1, 10.5], "bonds_at_the_saddle": "Si–H 1.86 Å", "log10_prefactor": 13.3}, {"step": "1/7 Mo5Si3(s) + Si* → 5/7 MoSi2(s)", "times": "3", "reaction_energy_eV": {"rev-vdW-DF2": -0.2, "r²SCAN+rVV10": -0.25, "optB88-vdW": -0.17, "RPBE": -0.26}}, {"step": "2 H* → H2*", "times": "6", "rev-vdW-DF2": [-0.2, 0.04, 13.0, 13.1, 13.1], "r²SCAN+rVV10": [-0.16, 0.1, 13.0, 13.1, 13.1], "optB88-vdW": [-0.27, 0.0, 13.0, 13.1, 13.1], "RPBE": [-0.3, 0.0, 13.0, 13.1, 13.1], "bonds_at_the_saddle": "H–H 1.39 Å", "log10_prefactor": 13.4}, {"step": "H2* → H2(g)", "times": "6", "rev-vdW-DF2": [0.38, 0.38, 11.6, 12.2, 12.5], "r²SCAN+rVV10": [0.45, 0.45, 10.9, 11.5, 12.0], "optB88-vdW": [0.32, 0.32, 12.2, 12.6, 12.9], "RPBE": [0.16, 0.16, 13.0, 13.1, 13.1], "log10_prefactor": 15.5}]}]}, "competing_reactions": {"fastest_steps_of_each_reactant_and_ligand": {"MoI4*": [{"step": "MoI4* → MoI3* + I*, with no saddle by assumption", "values": "as above"}, {"step": "MoI4* → MoI3* + I*", "rev-vdW-DF2": [-0.88, 0.27, 9.9, 10.4, 10.8], "r²SCAN+rVV10": [-0.88, 0.3, 9.7, 10.2, 10.6], "optB88-vdW": [-0.81, 0.27, 10.0, 10.5, 10.9], "RPBE": [-0.79, 0.33, 9.3, 9.9, 10.3], "bonds_at_the_saddle": "Mo–I 3.29 Å", "log10_prefactor": 12.9}, {"step": "MoI4* + Si* → MoI3* + SiI*", "note": "Its top isn't a converged saddle, but is held where a learned potential's was.", "rev-vdW-DF2": [-0.47, 0.46, 7.8, 8.7, 9.3], "r²SCAN+rVV10": [-0.52, 0.5, 7.4, 8.3, 9.0], "optB88-vdW": [-0.47, 0.44, 8.1, 8.9, 9.5], "RPBE": [-0.67, 0.46, 7.9, 8.7, 9.3], "log10_prefactor": 12.8}, {"step": "MoI4* → MoI4(g)", "rev-vdW-DF2": [4.06, 4.06, -23.5, -16.2, -11.1], "r²SCAN+rVV10": [3.8, 3.8, -20.8, -14.0, -9.2], "optB88-vdW": [3.94, 3.94, -22.3, -15.2, -10.2], "RPBE": [2.04, 2.04, -2.1, 1.5, 4.0], "log10_prefactor": 19.5}], "SiH4*": [{"step": "SiH4* → SiH3* + H*", "values": "as above"}, {"step": "SiH4* → SiH4(g)", "rev-vdW-DF2": [1.39, 1.39, 2.0, 4.5, 6.2], "r²SCAN+rVV10": [1.52, 1.52, 0.7, 3.4, 5.3], "optB88-vdW": [1.25, 1.25, 3.5, 5.7, 7.3], "RPBE": [0.84, 0.84, 8.0, 9.4, 10.4], "log10_prefactor": 16.8}, {"step": "SiH4* + I* → SiH3* + HI*", "rev-vdW-DF2": [1.11, 1.64, -3.1, 0.0, 2.1], "r²SCAN+rVV10": [1.11, 1.71, -3.9, -0.7, 1.6], "optB88-vdW": [1.19, 1.59, -2.5, 0.4, 2.5], "RPBE": [1.12, 1.64, -3.1, -0.1, 2.1], "bonds_at_the_saddle": "Si–H 4.40 Å, H–I 1.64 Å", "log10_prefactor": 14.4}], "H2*": [{"step": "H2* → H2(g)", "values": "as above"}, {"step": "H2* → 2 H*", "rev-vdW-DF2": [0.2, 0.24, 10.7, 11.1, 11.3], "r²SCAN+rVV10": [0.16, 0.26, 11.1, 11.4, 11.6], "optB88-vdW": [0.27, 0.27, 9.9, 10.4, 10.7], "RPBE": [0.3, 0.3, 9.7, 10.2, 10.6], "bonds_at_the_saddle": "H–H 1.39 Å", "log10_prefactor": 13.2}, {"step": "H2* + I* → HI* + H*", "rev-vdW-DF2": [1.18, 1.18, 1.1, 3.3, 4.8], "r²SCAN+rVV10": [1.2, 1.2, 0.5, 2.6, 4.1], "optB88-vdW": [1.22, 1.22, 0.6, 2.9, 4.5], "RPBE": [1.19, 1.19, 0.9, 3.2, 4.7], "bonds_at_the_saddle": "H–H 2.08 Å, H–I 1.66 Å", "log10_prefactor": 13.6}]}, "the_precursor_alone": {"about": "One dose and purge of the precursor on the clean face at 400 °C, in rev-vdW-DF2's simulation.", "gases_given_off_less_taken_up_per_nm2": {"I2(g)": 13000, "MoI4(g)": -6600, "I(g)": 5.2, "SiI4(g)": 2.6, "MoI3(g)": 0.012}, "left_on_each_nm2": {"I*": 5.8}, "one_of_its_routes": "MoI4(g) → Mo(s) + 2 I2(g)", "steps": [{"step": "MoI4(g) → MoI4*", "values": "as above"}, {"step": "MoI4* → MoI3* + I*, with no saddle by assumption", "values": "as above"}, {"step": "MoI3* → MoI2* + I*", "values": "as above"}, {"step": "MoI2* → MoI* + I*", "values": "as above"}, {"step": "MoI* → Mo* + I*", "values": "as above"}, {"step": "2 I* → I2(g)", "times": "2", "note": "No minimum was found for I2*, whose pieces stand for it.", "rev-vdW-DF2": [2.89, 2.89, -14.8, -9.5, -5.9], "r²SCAN+rVV10": [3.02, 3.02, -16.2, -10.7, -6.9], "optB88-vdW": [2.9, 2.9, -14.9, -9.6, -6.0], "RPBE": [2.05, 2.05, -5.8, -2.2, 0.4], "log10_prefactor": 15.8}, {"step": "Mo* → Mo(s)", "values": "as above"}]}, "by_thermodynamics": {"about": "Each reactant's most favourable overall reaction by itself or with the film, whatever its rate, among the calculated solids and this network's gases, by rev-vdW-DF2's free energy at 300 °C.", "MoI4": {"reaction": "3/4 Mo3Si(s) + MoI4(g) → 1/4 Mo5Si3(s) + 2 MoI2(s)", "electronic energy, and free energy at 200, 300 and 400 °C with each gas at 1 bar, in eV": {"rev-vdW-DF2": [-2.58, -1.39, -1.16, -0.93], "r²SCAN+rVV10": [-2.49, -1.3, -1.07, -0.84], "optB88-vdW": [-2.72, -1.53, -1.3, -1.07], "RPBE": [-0.89, 0.3, 0.53, 0.76]}, "agreement": "The functionals disagree on the sign at 300 °C, where they differ by up to 1.83 eV, or 180% of its mean size."}, "SiH4": {"reaction": "5/4 Mo3Si(s) + SiH4(g) → 3/4 Mo5Si3(s) + 2 H2(g)", "electronic energy, and free energy at 200, 300 and 400 °C with each gas at 1 bar, in eV": {"rev-vdW-DF2": [-0.94, -1.47, -1.57, -1.67], "r²SCAN+rVV10": [-0.94, -1.47, -1.57, -1.67], "optB88-vdW": [-0.76, -1.29, -1.38, -1.49], "RPBE": [-0.76, -1.28, -1.38, -1.49]}, "agreement": "The functionals agree on the sign at 300 °C, where they differ by up to 0.19 eV, or 13% of its mean size."}, "H2": "none"}, "decomposition_in_the_gas": {"method": "Single points in Gaussian bases in our DFT code, on PBE0-D3(BJ) structures, for the single steps that a search with the learned potential OrbMol-v2 found likeliest. Saddles have transition-state theory's rates, and bonds that break without one a ceiling, from rejoining at every collision. The rates are for 10 Pa of the vapour in 100 Pa of N2, and are forward ones alone, so less is lost where the products rejoin. Surfaces, chains and routes of several steps aren't counted, and can be far faster. Against 5 measured rates of silanes' and aluminium alkyls' eliminations at high pressure, the rates were off by a mean factor of 18.1 in ωB97M-V, 19.8 in PBE0-D3(BJ) and 86.0 in r²SCAN-D4. As free-energy barriers, in ωB97M-V, 8 differences between them of over 0.2 eV (0.68 on average) were 29% off, and 100% had the right sign. So ωB97M-V missed our pass mark (tenfold, with differences under 50% off and 85% right in sign). No transition metal's rate was checked, nor the slowing at low pressure. These rates aren't in the simulation.", "MoI4": {"fastest_at_400_°C": "MoI4 → MoI3 + I", "doubts": ["Some of these results are doubtful; see the notes after them."], "log10 of a ceiling on the calculated channels' forward rate per second at 200, 300 and 400 °C": {"ωB97M-V": [-5.8, -2.7, -0.6], "PBE0-D3(BJ)": [-8.7, -5.0, -2.5], "r²SCAN-D4": [-10.2, -6.2, -3.5], "ωB97M(2)": [-9.8, -5.8, -3.2], "CCSD(T)": [-8.4, -4.8, -2.3]}, "notes_on_the_results": {"doubts": ["ωB97M-V's energy of MoI4 → MoI3 + I is 27 kJ/mol below CCSD(T)'s 251 (both electronic), so the main value is unsure."]}}, "SiH4": {"fastest_at_400_°C": "SiH4 → SiH2 + H2", "doubts": ["This molecule is one of the check's. At 837 °C and high pressure, ωB97M-V's rate for single molecules is 7.4 times too slow."], "log10 of the calculated channels' forward rate per second at 200, 300 and 400 °C": {"ωB97M-V": [-13.9, -9.4, -6.3], "PBE0-D3(BJ)": [-14.8, -10.2, -6.9], "r²SCAN-D4": [-15.2, -10.5, -7.2], "ωB97M(2)": [-14.9, -10.2, -7.0], "CCSD(T)": [-14.4, -9.8, -6.7]}}, "H2": {"fastest_at_400_°C": "H2 → 2 H", "log10 of a ceiling on the calculated channels' forward rate per second at 200, 300 and 400 °C": {"ωB97M-V": [-39.8, -31.6, -25.8], "PBE0-D3(BJ)": [-38.0, -30.1, -24.5], "r²SCAN-D4": [-39.4, -31.3, -25.6], "ωB97M(2)": [-39.8, -31.6, -25.8], "CCSD(T)": [-40.2, -31.9, -26.1]}}}}, "simulated_growth": {"about": "Simulated every 25 °C. Growth is the metal's atoms a nm² in the last cycle, and counts from 0.15. It's unlimited, as in chemical vapour deposition, if it's over 30 or if a dose of the precursor by itself still deposits over a quarter as much after 200 to 1,900 s of it, on the shared steps, which lack any traps or routes that this cycle's add. That deposit may then still be changing, by tenfold or more. What one reactant deposits otherwise is named at about that share, and etching is a net loss of the metal. Such rates assume an endless supply of gas. Self-limited growth needn't be saturated, since the cycle may clear the residues that stop a reactant by itself. A window is where growth is self-limited, the metal's share of the deposit is within 9 at.% of the film's, the precursor doesn't go on depositing with its residues, and no foreign solid is named. One is named only if it's favoured at the end of every dose (in unlimited growth, of the precursor's), among the elements and the incomplete set of compounds, nearly all binary, that were calculated. The face also has to hold over one atom a nm² of each of its foreign elements, even if only in whole ligands, so a solid may be favoured within a window too. Of several, the one that gains most for each of its atoms is named, though another may be more stable. Where the cycles swing, and no solid passes that test in all of them, one that passes it in over half of them is named. All four functionals put every checked deposition from a halide, a carbonyl or RuO4 too far uphill, by about half of its enthalpy's mean size, so a lack of growth, or etching, may be false even where they agree.", "doubt": "Any metal from the precursor by itself grows at this compound face's rates, though it would soon cover the face, so such growth may be false. MoI3 leaves as fast as its vapour pressure in the model allows at 425 to 450 °C in r²SCAN+rVV10. That rate is an upper bound, and the pressure can be several powers of ten off, so any etching, onset or end of growth there is unsure. In rev-vdW-DF2 MoI4's dose is over 10,000 times its vapour pressure at 50 to 75 °C, so it would probably just condense there. The model doesn't let it, so any growth there may be false. In rev-vdW-DF2 at 150 to 275 °C a dose converts or removes nearly all of the main solid in the one layer within reach, so with a deeper reach it might go on.", "rev-vdW-DF2": {"°C": [100, 150, 200, 250, 300, 350, 400], "Mo in a cycle": [7.0, 14, 20, 57, 320, 1600, 6600], "Si in a cycle": [14, 28, 40, 110, 640, 3200, 13000], "Mo from the precursor alone": [0, 0.18, 3.6, 41, 300, 1600, 6600]}, "r²SCAN+rVV10": {"outcomes": {"50 to 100 °C": "no growth of Mo3Si", "125 to 175 °C": "self-limited growth, off the film's composition", "200 to 275 °C": "self-limited growth, off the film's composition; a dose converts or removes nearly all of the main solid within reach, so the amounts may depend on that assumed depth", "300 to 350 °C": "unlimited growth, off the film's composition, with solid MoI2 favoured; a dose converts or removes nearly all of the main solid within reach, so the amounts may depend on that assumed depth", "375 to 425 °C": "unlimited growth, off the film's composition, with solid MoI2 favoured", "450 to 650 °C": "unlimited growth, off the film's composition"}, "°C": [100, 150, 200, 250, 300, 350, 400], "Mo in a cycle": [0.06, 0.81, 15, 18, 26, 80, 350], "Si in a cycle": [0.12, 1.6, 30, 35, 51, 160, 690], "Mo from the precursor alone": [0, 0.006, 0.054, 1.2, 10, 64, 330], "at_100_°C_where_the_cycles_give_no_growth": {"left_on_each_nm2": {"Si*": 18, "MoI3*": 1.9, "MoI2*": 0.59}, "most_limiting_step": "MoI* → Mo* + I*, in the dose and purge of MoI4. Its barrier on the bare face is 0.95 eV. Made ten times faster both ways, it raises the growth a few cycles later from 0.06 to 0.13, the most of 12 tried that pile up no residue. Over the last 20 of 200 more cycles the mean growth is 0.13 with that haste, and 0.06 without. It makes a bare adatom, which real growth may not need."}}, "optB88-vdW": {"outcomes": {"50 to 125 °C": "self-limited growth, off the film's composition", "150 to 225 °C": "self-limited growth, off the film's composition; a dose converts or removes nearly all of the main solid within reach, so the amounts may depend on that assumed depth", "250 to 300 °C": "unlimited growth, off the film's composition, with solid MoI2 favoured; a dose converts or removes nearly all of the main solid within reach, so the amounts may depend on that assumed depth", "325 to 450 °C": "unlimited growth, off the film's composition, with solid MoI2 favoured", "475 to 650 °C": "unlimited growth, off the film's composition"}, "°C": [100, 150, 200, 250, 300, 350, 400], "Mo in a cycle": [6.6, 13, 16, 33, 150, 760, 3200], "Si in a cycle": [13, 25, 33, 65, 300, 1500, 6500], "Mo from the precursor alone": [0, 0.056, 1.3, 17, 130, 740, 3200]}, "RPBE": {"outcomes": {"50 to 100 °C": "self-limited growth, off the film's composition", "125 to 150 °C": "self-limited growth, off the film's composition; a dose converts or removes nearly all of the main solid within reach, so the amounts may depend on that assumed depth", "175 to 225 °C": "unlimited growth, off the film's composition; a dose converts or removes nearly all of the main solid within reach, so the amounts may depend on that assumed depth", "250 to 650 °C": "unlimited growth, off the film's composition"}, "°C": [100, 150, 200, 250, 300, 350, 400], "Mo in a cycle": [3.9, 14, 40, 260, 1500, 6100, 18000], "Si in a cycle": [7.8, 27, 80, 520, 3000, 12000, 37000], "Mo from the precursor alone": [0.064, 2.2, 27, 240, 1500, 6100, 18000], "where_the_layer_swings_from_cycle_to_cycle_so_that_the_last_ones'_mean_is_given": "50 °C"}, "rev-vdW-DF2, if every adsorbate crowds every other": {"50 °C": "no growth of Mo3Si, with solid MoI2 favoured", "75 to 100 °C": "no growth of Mo3Si", "125 to 175 °C": "self-limited growth, off the film's composition", "200 to 225 °C": "unlimited growth, off the film's composition", "250 °C": "unlimited growth, off the film's composition; a dose converts or removes nearly all of the main solid within reach, so the amounts may depend on that assumed depth", "275 to 325 °C": "unlimited growth, off the film's composition, with solid MoI2 favoured", "350 to 650 °C": "unlimited growth, off the film's composition"}, "rev-vdW-DF2, if a metal atom can join or leave the film with one halogen, as at a kink": {"50 to 75 °C": "self-limited growth, off the film's composition", "100 °C": "unlimited growth, off the film's composition, with solid MoI2 favoured; a dose converts or removes nearly all of the main solid within reach, so the amounts may depend on that assumed depth", "125 to 425 °C": "unlimited growth, off the film's composition, with solid MoI2 favoured", "450 to 650 °C": "unlimited growth, off the film's composition"}}, "one_simulated_cycle": {"about": "Cycle 3 of rev-vdW-DF2's simulation at 125 °C, on each nm². Only the largest amounts are given.", "doses": [{"dose": "MoI4", "gases_given_off_less_taken_up": {"MoI4(g)": -8.2, "SiI4(g)": 4.3, "SiI2(g)": 4.0}, "left_after_its_purge": {"SiI3*": 2.5, "MoI3*": 2.1, "MoI2*": 0.35, "SiI2*": 0.067}, "change_in_solids": {"MoSi2(s)": 1.4, "Mo5Si3(s)": 1.3}}, {"dose": "SiH4", "gases_given_off_less_taken_up": {"H2(g)": 53, "SiH4(g)": -27, "SiI4(g)": 1.7, "SiI2(g)": 0.41}, "left_after_its_purge": {"Si*": 18, "MoI3*": 2.2, "MoI2*": 0.21}, "change_in_solids": {"MoSi2(s)": 6.8, "Mo5Si3(s)": -1.3}}, {"dose": "H2", "gases_given_off_less_taken_up": {}, "left_after_its_purge": {"Si*": 18, "MoI3*": 2.2, "MoI2*": 0.19, "I*": 0.078}, "change_in_solids": {}}]}, "simulated_window_up_to_400_°C": {"rev-vdW-DF2": "none", "r²SCAN+rVV10": "none", "optB88-vdW": "none", "RPBE": "none", "agreement": "No functional has one.", "rev-vdW-DF2, if every adsorbate crowds every other": "none", "rev-vdW-DF2, if a metal atom can join or leave the film with one halogen, as at a kink": "none", "self-limited growth, without the window's other conditions": {"rev-vdW-DF2": "50 to 200 °C", "r²SCAN+rVV10": "125 to 275 °C", "optB88-vdW": "50 to 225 °C", "RPBE": "50 to 150 °C"}}}